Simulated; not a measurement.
{"formula": "Sc6WO12", "space_group": "R-3", "property": "point defect", "of": {"defect": "W vacancy"}, "method": {"name": "r²SCAN supercell at one k-point, searched from several starting structures in PBEsol, relaxed in VASP, given its energies by single points in our DFT code, corrected for its size, and set against HSE06's band edges", "program": "VASP 6.6.1 for the supercells' structures, with our DFT code for their energies, our DFT code for the band edges and the permittivity, and pydefect 0.10.1 for the correction", "known_error": "This sort of defect wasn't checked systematically, but donors' levels deeper than 0.1 eV were 0.4 eV from measured ones on average, and anion vacancies' 0.6 eV; formation energies were 0.5 eV off for Schottky and Frenkel pairs, nearly all in halides, and a like calculation of neutral oxygen vacancies was 0.8 eV off. All those tests but the oxygen vacancies' had VASP's energies for the supercells, and not our DFT code's. The cells weren't relaxed again in our DFT code, which would usually change the energies only slightly."}, "notes": ["Charges from +4 to −6 were calculated, in a supercell of 114 atoms whose images lie 11.1 Å apart. There, at one mean-value k-point, away from Γ, VASP relaxed 82 defect structures with PBEsol, and then, with r²SCAN, the best at each charge that the defect held. A relaxation stops, often at its first step in the second functional, once it is predicted to gain under 4 meV more in the first or 8 meV in the second, and that gain is counted. One that runs out of steps may have up to 50 meV left. The size correction (after Kumagai and Oba) uses a static permittivity of 23 to 34 by axis.", "The remaining notes are on the crystal's structure and ground state.", "In a wide-gap oxide of Ti, V, Nb, Ta, Mo or W, the gap in r²SCAN is typically 0 to 15% below the measured edge of absorption, by our tests."], "caution": "Some of these results are doubtful; see the notes after them.", "values": {"host_band_gap_eV": 4.66, "stable_charges": null, "transition_levels": [{"charges": "+4/+3", "above_valence_band_eV": 1.32, "below_conduction_band_eV": 3.33}, {"charges": "+3/+2", "above_valence_band_eV": null, "below_conduction_band_eV": null}, {"charges": "+2/-1", "above_valence_band_eV": null, "below_conduction_band_eV": null}, {"charges": "-1/-2", "above_valence_band_eV": 2.04, "below_conduction_band_eV": 2.62}, {"charges": "-2/-6", "above_valence_band_eV": null, "below_conduction_band_eV": null}], "formation_energy_with_fermi_level_at_valence_band_top_eV": {"+4": 2.14, "+3": 3.47, "+2": null, "+1": 6.95, "0": 8.69, "-1": 10.33, "-2": 12.37, "-3": null, "-4": null, "-6": null}, "formation_energy_with_fermi_level_in_mid_gap_eV": null, "growth_for_these_energies": {"favours_the_defect": "most", "chemical_potentials_from_elements_at_0_K_eV": {"W": -6.48}, "in_equilibrium_with": ["O₂ gas at 1000 K and 1 bar", "solid Sc₂O₃ from the Materials Project"]}, "opposite_growth": {"chemical_potentials_from_elements_at_0_K_eV": {"W": 0.0}, "in_equilibrium_with": ["elemental W"], "adds_to_formation_energy_eV": 6.48}, "unpaired_electrons": {"+4": 0, "+3": 1, "+2": 0, "-1": 1, "-2": 0, "-6": null}}, "structure": {"cell": {"a": 9.242, "c": 8.728}, "sites": [["Sc", "18f", 0.0331, 0.2498, 0.639], ["W", "3a", 0, 0, 0], ["O", "18f", 0.0243, 0.1848, 0.8796], ["O", "18f", 0.0242, 0.2169, 0.3945]], "relaxed_in": "r²SCAN", "starting_structure": "a calculated one from the Materials Cloud three-dimensional crystals database, as copied in the data set Massive Atomic Diversity"}, "ground_state": {"method": "r²SCAN", "program": "our DFT code", "energy_above_hull_meV_per_atom": 0, "magnetic_order": "none"}, "notes_on_the_results": {"notes": ["Aligned by the mean electrostatic potential, HSE06's valence-band top lies 0.67 eV below r²SCAN's, and its conduction-band bottom 0.47 eV above r²SCAN's, whose gap is 3.52 eV with the supercell's settings. These values leave out spin–orbit coupling, which narrows the ground state's gap by 0.07 eV. Unless it is said below, a deep level stays put while those edges move, so its depth changes by that edge's shift.", "The formation energies and levels are from single points in our DFT code with r²SCAN, at the same k-point, on the structures that VASP relaxed: the perfect cell's and the defect's at charges of +4, +3, +2, +1, 0, −1, −2, −3, −4, −5 and −6, and also as the trapped hole distorts it. The elements' energies are our DFT code's too, as the chemical potentials are. The structures, the spins, the orbitals that decide which states count and the relaxation that follows a capture are VASP's. So are r²SCAN's own gap and band edges above.", "At a charge of −6, its 6 nearest O (at first 1.92 Å away) move about 0.35 Å outwards. At a charge of −2, one O atom nearby moves 1.7 Å, into the empty site, and then has 2 O at 1.47 Å. At a charge of −1, with one unpaired electron and 81% of the atoms' spin on three O, one O atom nearby moves 1.7 Å, into the empty site, and then has 2 O at 1.37 Å. At a charge of +3, with one unpaired electron and 84% of the atoms' spin on four O, one O atom nearby moves 1.6 Å, and then has 2 O at 1.39 to 1.42 Å, while 3 other O atoms move 0.9 to 1.4 Å, and 6 atoms have between them formed 4 O–O bonds of 1.38 to 1.42 Å. At a charge of +4, one O atom nearby moves 1.5 Å, and then has 2 O at 1.34 to 1.40 Å, while 3 other O atoms move 0.9 to 1.4 Å, and 6 atoms have between them formed 4 O–O bonds of 1.32 to 1.40 Å.", "At a charge of 0 it or the atoms near it can rearrange, but the best such structure that was found misses being stable by 0.08 eV where it comes nearest: one O atom nearby moves 1.9 Å, into the empty site, and then has 2 O at 1.37 to 1.67 Å, while one other O atom moves 1.4 Å, and 4 atoms have between them formed 2 O–O bonds of 1.38 Å.", "At a charge of −4 or above, the vacancy's holes can bond the anions around it in many ways. So further starting structures brought those anions together, or moved one towards the empty site. The most promising new structures, if any, were also relaxed in r²SCAN, and count where it finds them clearly lower. A still lower one isn't ruled out. At a charge of −6 the correction for the cell's size is 3.0 eV. It takes the charge as a point, and hasn't been tested here at so high a charge, so what rests on that state is less sure than usual.", "The closed shell at a charge of +2 came out unstable beside a stable open one, from whose structure it wasn't started. So a lower form or spin of it may have been missed, and its energy and levels aren't settled. With the Fermi level at the conduction-band bottom, Sc on W's site and a distant vacancy of Sc together cost 3.2 eV less by VASP, so there this vacancy may turn into such a pair.", "These numbers aren't settled, and are only for information. With the Fermi level at the valence-band top, the formation energy came out at 5.55 eV at a charge of +2. Counted from the valence-band top, the runs put the level (+3/−1) at 1.72 eV.", "O₂ is taken as no richer than at 1000 K and 1 bar, and all else is at 0 K. With the Fermi level near enough to the conduction-band bottom its energy is below zero, so it would form until it had pushed the Fermi level back.", "The size correction reaches 3.0 eV, so the energy at a charge of −4 and −6 is less sure. Its structure at a charge of +2 isn't described here, and may differ by bonds that are broken or made. Only the nearest neighbours are listed, so longer bonds may be left out. In such a compound of W, HSE06's gap may be too wide as well as too narrow, and the levels' depths err with it. The edges' error also passes into the formation energies of charged states, and of those with a shallow or localised carrier.", "Separate calculations, on this crystal or similar ones, suggest that, at a charge of −3, −4, −5 or −6, the vacancy may have a lower structure than this search found, in which an atom of another element has left its own site for the empty one. So the values that this is estimated to change most aren't given, and others may be off by some tenths of an eV. The other values and notes are for the structures that were found, which may persist behind a barrier that wasn't calculated."]}, "run_times": {"this_property": ["Our DFT code, HSE06 single point with band energies (19 atoms, 3×3×3 k-mesh, bands at 6 k-points): 71 s on 16 vCPUs (AMD EPYC).", "Our DFT code, r²SCAN single point with band energies, 2 runs (19 atoms, 100 k-points): 12 s (bands at 4 k-points) and 18 s (bands at 16 k-points) on 4 vCPUs.", "Our DFT code, r²SCAN DFPT Γ-point phonons, permittivity and Born charges with their ground state (19 atoms, 54 k-points, further k-points of its own for the field's response): 31 s on 16 vCPUs (AMD EPYC).", "pydefect, finite-size charge corrections, 98 runs: 2 to 7 s each on 4 vCPUs, summing to 5.1 min.", "Our DFT code, r²SCAN single point, 13 runs (1 k-point): from 23 s (114 atoms) to 7.4 min (113 atoms, spin-polarised, charged cell) on 4 vCPUs (Intel Xeon), summing to 40 min.", "Its runs, timed or not, include those on the perfect crystal, and any on an element, but not those behind its hull of competing phases."]}}